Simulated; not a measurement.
{"formula": "Cs3VF8", "space_group": "P6_3mc", "property": "band gap", "method": {"name": "HSE06, without phonons or spin–orbit coupling, but for the values that name the coupling", "program": "dft", "known_error": "We have no test on such crystals, and in our tests on other compounds of early transition metals HSE06 was usually wider than the measured gap, mostly an edge of absorption, by 0.4 to 1.0 eV."}, "structure": {"cell": {"a": 8.677, "c": 7.631}, "sites": [["Cs", "6c", 0.1565, 0.8435, 0], ["V", "2b", "1/3", "2/3", 0.467], ["F", "2a", 0, 0, 0.2554], ["F", "2b", "1/3", "2/3", 0.9573], ["F", "6c", 0.2354, 0.7646, 0.5992], ["F", "6c", 0.4306, 0.5694, 0.3321]], "relaxed_in": "r²SCAN", "starting_structure": "a calculated one from the Alexandria database"}, "values": {"band_gap_eV": 1.69, "gap_type": "indirect, but nearly direct", "valence_top_at": "K", "conduction_bottom_at": "Γ", "least_direct_gap_eV": 1.71, "least_direct_gap_at": "M", "band_gap_with_spin_orbit_eV": 1.68}, "ground_state": {"method": "r²SCAN", "program": "dft", "energy_above_hull_meV_per_atom": 28, "band_gap_eV": 0.53, "magnetic_order": "none"}, "notes_on_the_results": {"notes": ["The gap with spin–orbit coupling is HSE06's, less the 0.01 eV that the coupling takes from the gap in r²SCAN on this structure."]}, "run_times": {"this_property": ["HSE06 single point with band energies (24 atoms, 36 k-points, bands at 2 k-points): 1.9 min on 16 vCPUs (Intel Xeon).", "r²SCAN+SOC single point with band energies (24 atoms, 36 k-points, with a search for the band edges over many further k-points): 60 s on 16 vCPUs (AMD EPYC).", "Together these used 46 vCPU-minutes.", "Of these, the runs added for a study of the band edges with spin–orbit coupling (methods run: r²SCAN+SOC) used 16 vCPU-minutes.", "A calculation may also rest on runs that weren't added for it."]}}